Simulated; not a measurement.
{"guest": "P", "face": "Ni(111)", "about": "P in place of Ni, from the face inwards. That bears on whether it gathers at the face of a growing film of Ni, or is buried in it.", "method": "Plane-wave PAW DFT in VASP 6.6.1, with its usual datasets at 450 eV. rev-vdW-DF2 made the structures, from the proposals of the learned potential PET-MAD. RPBE, BEEF-vdW and r²SCAN+rVV10 are single points on those, with all lengths scaled to each one's own lattice. The face is an ideal one, in a small cell with no other defect, and energies are electronic unless they say otherwise. The slab is Ni54, 10.1 Å thick with its lowest 18 atoms held, in a cell of 0.48 nm² by 23.6 Å. Its k-mesh is 3×3 for structures and 5×5 for energies, which are extrapolated from a Gaussian smearing of 0.2 eV, and have a dipole correction. The slab is a ferromagnet in every run, and rev-vdW-DF2's nonlocal term has its form for spin. Against rev-vdW-DF2's, lengths are +1.8% in RPBE, +1.2% in BEEF-vdW, -0.6% in r²SCAN+rVV10. The guest is counted from PH3 less 3/2 H2, in the gas, and the atom that it replaces from ferromagnetic solid Ni.", "search": "One Ni atom was replaced in each of 3 of its planes. At each site, PET-MAD relaxed 32 starts up to 1.5 Å off the site, and DFT the lowest one or two that stayed within 2.4 Å of it and left the other atoms on theirs. Any structure in which whole planes of the film had slid was set aside, even if lower, since these values are for the unfaulted film. The guest may be lower between the atoms, on top of the face, or where a neighbour has filled the site, none of which is sought here, and nor is any barrier.", "known_errors": ["Our check against measurements, mostly quoted ones, had only lone atoms in pure metals, with no halogen and only two on a lattice site. It added the interstitials' zero-point energies. For the deepest H's energy against the enthalpy of solution in the bulk, in 14 cases (H), rev-vdW-DF2 was off by a mean 0.11 eV (24% of their mean size), and by 21% in the changes between them, which met our mark. The first figure is 42% in RPBE, 52% in BEEF-vdW and 23% in r²SCAN+rVV10. For the face's state against the deepest, beside the enthalpy of segregation, in 15 cases (C, S, Si and H), rev-vdW-DF2 was off by a mean 0.29 eV (23% of their mean size), and by 56% in the changes between them, which missed our mark. The first figure is 25% in RPBE, 25% in BEEF-vdW and 30% in r²SCAN+rVV10. Those on a lattice site were off by 0.70 eV (50%) and 0.75 eV (79%), against measurements that we had marked beforehand as weak.", "In random samples, the differences between a case's states and tops moved by a mean 0.01 eV (1% of their mean size) and at most 0.10 eV, in 174 cases, with two more k-points each way in rev-vdW-DF2. Lone atoms' formation energies then moved by a mean 0.01 eV (1% of their mean size) and at most 0.14 eV, in 171 cases. The Bader charges' grid wasn't tested.", "Our DFT code, a second code with its own datasets, differed on the energies between states and tops by a mean 0.02 eV (1% of their mean size) and at most 0.14 eV, in 122 cases, and in r²SCAN+rVV10 by a mean 0.02 eV (1% of their mean size) and at most 0.15 eV, in 122 cases. It didn't repeat the formation energies.", "On lattice sites, a larger slab moved those differences in rev-vdW-DF2 by a mean 0.11 eV (13% of their mean size) and at most 0.53 eV, in 18 cases, and the formation energies by a mean 0.09 eV (5% of their mean size) and at most 0.59 eV, in 20 cases.", "Between the atoms, a larger slab moved those differences in rev-vdW-DF2 by a mean 0.08 eV (4% of their mean size) and at most 0.37 eV, in 9 cases, and the formation energies by a mean 0.05 eV (4% of their mean size) and at most 0.20 eV, in 9 cases.", "With three times the starts, on the same potential, 1 of 119 states and 1 of 15 tops were new or over 0.05 eV lower."], "sites": [{"site_under_the_outermost_atoms_Å": 0.0, "the_guest_lies": "in the site", "formation_energy_eV": {"rev-vdW-DF2": -2.13, "RPBE": -1.5, "BEEF-vdW": -1.8, "r²SCAN+rVV10": -1.96, "range": "0.63 eV, 34% of their mean size", "signs": "agree"}, "energy_over_that_at_4.0_Å_eV": {"rev-vdW-DF2": -0.86, "RPBE": -0.83, "BEEF-vdW": -0.79, "r²SCAN+rVV10": -0.83, "range": "0.07 eV, 8% of their mean size", "signs": "agree"}, "in_rev-vdW-DF2": {"move_off_the_site_Å": 0.11, "height_over_the_clean_face's_outermost_atoms_Å": -0.11, "nearest_neighbours_Å": {"Ni": [2.36, 2.36, 2.36, 2.45, 2.45, 2.46, 2.46, 2.46, 2.46]}, "bader_charge_e": -0.3, "largest_move_of_a_film_atom_Å": 0.02, "change_of_the_cell's_moment_μB": -2.3, "it_and_its_neighbours_Å": "P 0.00 0.00 -0.11; Ni 0.00 -1.42 -2.00; Ni 1.23 0.71 -2.00; Ni -1.23 0.71 -2.00; Ni 2.45 -0.01 0.01; Ni -1.22 2.12 0.01; Ni -1.23 -2.12 0.01; Ni 1.22 2.13 0.01; Ni 1.23 -2.12 0.01; Ni -2.45 -0.01 0.01"}}, {"site_under_the_outermost_atoms_Å": 2.0, "the_guest_lies": "in the site", "formation_energy_eV": {"rev-vdW-DF2": -1.26, "RPBE": -0.66, "BEEF-vdW": -0.99, "r²SCAN+rVV10": -1.05, "range": "0.60 eV, 61% of their mean size", "signs": "agree"}, "energy_over_that_at_4.0_Å_eV": {"rev-vdW-DF2": 0.01, "RPBE": 0.01, "BEEF-vdW": 0.02, "r²SCAN+rVV10": 0.08, "range": "0.07 eV, of values near zero", "signs": "too near zero to tell"}, "in_rev-vdW-DF2": {"move_off_the_site_Å": 0.01, "height_over_the_clean_face's_outermost_atoms_Å": -1.98, "nearest_neighbours_Å": {"Ni": [2.4, 2.41, 2.41, 2.46, 2.46, 2.46, 2.46, 2.46, 2.46, 2.46, 2.46, 2.46]}, "bader_charge_e": -0.19, "largest_move_of_a_film_atom_Å": 0.04, "change_of_the_cell's_moment_μB": -2.6, "it_and_its_neighbours_Å": "P 0.00 0.00 -1.98; Ni 0.00 1.41 -0.03; Ni -1.22 -0.70 -0.03; Ni 1.22 -0.70 -0.03; Ni -1.23 2.13 -2.00; Ni -2.46 0.00 -2.00; Ni 1.23 2.13 -2.00; Ni -1.23 -2.13 -2.00; Ni 2.46 0.00 -2.00; Ni 1.23 -2.13 -2.00; Ni 1.23 0.71 -4.00; Ni 0.00 -1.42 -4.00; Ni -1.23 0.71 -4.00"}}, {"site_under_the_outermost_atoms_Å": 4.0, "the_guest_lies": "in the site", "formation_energy_eV": {"rev-vdW-DF2": -1.27, "RPBE": -0.68, "BEEF-vdW": -1.01, "r²SCAN+rVV10": -1.12, "range": "0.59 eV, 58% of their mean size", "signs": "agree"}, "in_rev-vdW-DF2": {"move_off_the_site_Å": 0.0, "height_over_the_clean_face's_outermost_atoms_Å": -4.01, "nearest_neighbours_Å": {"Ni": [2.45, 2.45, 2.45, 2.45, 2.45, 2.45, 2.46, 2.46, 2.46, 2.46, 2.46, 2.46]}, "bader_charge_e": -0.24, "largest_move_of_a_film_atom_Å": 0.03, "change_of_the_cell's_moment_μB": -2.4, "it_and_its_neighbours_Å": "P 0.00 0.00 -4.01; Ni 0.00 1.42 -2.02; Ni 1.23 -0.71 -2.02; Ni -1.23 -0.71 -2.02; Ni 1.23 0.71 -6.02; Ni 0.00 -1.42 -6.01; Ni -1.23 0.71 -6.02; Ni 2.46 0.00 -4.01; Ni 1.23 2.13 -4.02; Ni 1.23 -2.13 -4.01; Ni -1.23 2.13 -4.02; Ni -2.46 0.00 -4.02; Ni -1.23 -2.13 -4.02"}}], "run_times": ["rev-vdW-DF2 single points on a crystal at several volumes in VASP (1 atoms): 356 s on 16 vCPUs (AMD EPYC).", "RPBE single points on a crystal at several volumes in VASP (1 atoms): 41 s on 16 vCPUs (AMD EPYC).", "BEEF-vdW single points on a crystal at several volumes in VASP (1 atoms): 380 s on 16 vCPUs (AMD EPYC).", "r²SCAN+rVV10 single points on a crystal at several volumes in VASP (1 atoms): 106 s on 16 vCPUs (AMD EPYC).", "a search with the learned potential PET-MAD, 4 runs (54 atoms): 52 to 63 s each on 16 vCPUs (AMD EPYC, Intel Xeon).", "rev-vdW-DF2 relaxation of a slab in VASP, with the learned potential PET-MAD choosing the steps, 5 runs (54 atoms): 1,552 to 2,199 s each on 16 vCPUs (AMD EPYC).", "rev-vdW-DF2 single point on a slab in VASP, with Bader's charges by critic2, 4 runs (54 atoms): 1,472 to 4,289 s each on 16 vCPUs (AMD EPYC).", "RPBE, BEEF-vdW and r²SCAN+rVV10 single points on a slab in VASP, 4 runs (54 atoms): 7,104 to 14,018 s each on 16 vCPUs (AMD EPYC, Intel Xeon).", "rev-vdW-DF2 relaxation of a molecule, and its single points in four functionals, in VASP, 2 runs (2 to 4 atoms): 132 to 197 s each on 16 vCPUs (AMD EPYC)."]}